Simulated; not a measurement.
{"formula": "CuNbO3", "space_group": "C2/m", "property": "point defect", "of": {"defect": "interstitial H"}, "method": {"name": "DD-RSH-CAM supercell at one k-point, with the atoms held where r²SCAN left them after a search in PBEsol, and corrected for its size", "program": "VASP 6.6.1, with our DFT code for the band gap and the permittivities, and pydefect 0.10.1 for the correction", "known_error": "This sort of defect wasn't checked systematically, but donors' levels deeper than 0.1 eV were 0.4 eV from measured ones on average, and anion vacancies' 0.2 eV."}, "notes": ["Charges from +1 to −1 were calculated, in a supercell of 80 atoms whose images lie 10.9 Å apart. There, at one mean-value k-point, away from Γ, VASP relaxed twelve defect structures with PBEsol, and then, with r²SCAN, the best at each charge that the defect held. A relaxation stops, often at its first step in the second functional, once it is predicted to gain under 4 meV more in the first or 8 meV in the second, and that gain is counted. One that runs out of steps may have up to 50 meV left. The size correction (after Kumagai and Oba) uses a static permittivity of 10 to 26 by axis.", "Only its likeliest places were calculated, so a lower one may have been missed. Only the nearest neighbours are listed, so longer bonds may be left out.", "The remaining notes are on the crystal's structure and ground state.", "r²SCAN binds monovalent Cu in oxides too weakly against divalent Cu and the metal, by about 0.1 eV for each Cu atom in our test against measurement. So it makes Cu₂O unstable against CuO and Cu, though the real one is stable.", "r²SCAN puts Cu's and Ag's filled d levels too high, so such a compound's gap is typically 0.8 to 1.5 eV too narrow, and can close."], "caution": "Some of these results are doubtful; see the notes after them.", "values": {"host_band_gap_eV": 3.12, "stable_charges": [1, 0], "transition_levels": [{"charges": "+1/0", "above_valence_band_eV": 2.09, "below_conduction_band_eV": 1.03}]}, "structure": {"cell": {"a": 9.545, "b": 8.549, "c": 6.746, "beta": 90.47}, "sites": [["Cu", "4g", 0, 0.1536, 0], ["Cu", "4i", 0.2184, 0, 0.2057], ["Nb", "4h", 0, 0.2015, 0.5], ["Nb", "4i", 0.2519, 0, 0.7297], ["O", "4i", 0.1287, 0, 0.4435], ["O", "4i", 0.3161, 0, 0.9803], ["O", "8j", 0.0956, 0.1636, 0.761], ["O", "8j", 0.131, 0.3381, 0.3913]], "relaxed_in": "r²SCAN", "starting_structure": "a measured one from the Crystallography Open Database"}, "ground_state": {"method": "r²SCAN", "program": "our DFT code", "energy_above_hull_meV_per_atom": 32, "magnetic_order": "none"}, "notes_on_the_results": {"notes": ["VASP then ran DD-RSH-CAM on four of the defect's structures and on the perfect cell, with the atoms held. Those are the states that were stable in r²SCAN or might become so, and the hybrid hasn't tested any other charge. The valence-band top is the perfect cell's highest level, moved by r²SCAN's step from its k-point to the true top, and the gap of 3.1 eV is DD-RSH-CAM's by our DFT code. DD-RSH-CAM's share of exact exchange falls from 100% at short range to 17% at long range, which is the inverse of the crystal's electronic permittivity, and is half way between at 0.4 Å. Where a band edge is made of d levels whose shell isn't full, DD-RSH-CAM's gap can be far too wide: by 1 to 3 eV in the monoxides from MnO to NiO (Liu et al., 2020, J. Phys.: Condens. Matter 32, 015502). In our tests it is 0.7 eV too wide in TiO₂, whose shell is empty, and in LiCoO₂, whose cobalt has no moment, it is 6.5 eV where HSE06 gives 4.2. In our tests DD-RSH-CAM gives Cu₂O its measured gap, but makes those of CuCl, CuBr and CuI 0.5 to 0.8 eV too wide.", "As the Fermi level rises through the gap, the defect's charge goes from +1 to 0. (+1/0) lies 2.09 eV above the valence-band top and 1.03 eV below the conduction-band bottom. No negative state was found to be stable in the gap (though the crossing (0/−1) lies only 0.27 eV inside the conduction band).", "Counting from the valence-band top, the study from r²SCAN's energies, in HSE06's gap of 2.2 eV, has (+1/0) at 1.74 eV. That puts (+1/0) 0.47 eV below HSE06's conduction-band bottom.", "At a charge of +1, it has 1 O at 0.99 Å. At a charge of 0, with one unpaired electron and 63% of the atoms' spin on one Nb, it has 1 O at 0.99 Å.", "At a charge of 0, DD-RSH-CAM leaves a force of 1.2 eV/Å, net of any in the perfect cell, on an atom, so that state might gain up to some tenths of an eV by relaxing."]}, "run_times": {"this_property": ["Our DFT code, r²SCAN DFPT permittivity and Born charges with their ground state (20 atoms, 96 k-points, further k-points of its own for the field's response): 58 s on 16 vCPUs (AMD EPYC).", "Our DFT code, RPA@r²SCAN dielectric matrix at one q-point with its ground state (20 atoms, 2 k-points, 1,148 empty bands, 150 eV screening cutoff): 30 s on 16 vCPUs (AMD EPYC).", "Our DFT code, DD-RSH-CAM single point (20 atoms, 75 k-points): 4.1 min on 16 vCPUs (AMD EPYC).", "Our DFT code, DD-RSH-CAM's screened stand-in single point with band energies (20 atoms, 75 k-points, bands at 5 k-points): 6.2 min on 16 vCPUs (AMD EPYC).", "Our DFT code, r²SCAN single point (20 atoms, 36 k-points): 9 s on 4 vCPUs (AMD EPYC).", "Our DFT code, HSE06 single point with band energies (20 atoms, 75 k-points, bands at 5 k-points): 4.6 min on 16 vCPUs (AMD EPYC).", "Our DFT code, r²SCAN single point with band energies (20 atoms, 72 k-points, bands at 4 k-points): 12 s on 4 vCPUs (AMD EPYC).", "Our DFT code, r²SCAN DFPT Γ-point phonons, permittivity and Born charges with their ground state (20 atoms, 96 k-points, further k-points of its own for the field's response): 1.8 min on 16 vCPUs (AMD EPYC).", "pydefect, finite-size charge corrections, 21 runs: 2 to 4 s each on 4 vCPUs (AMD EPYC), summing to 58 s.", "Its runs, timed or not, include those on the perfect crystal, and the semilocal search for the defect's structures."]}}